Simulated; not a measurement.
{"film": "amorphous InGaZnO₄ of low density (5.53 g/cm³)", "defect": "an oxygen vacancy", "method": "Plane-wave PAW DFT in VASP 6.6.1, with the potentials In_d, Ga_d_GW, Zn, O and H, at 450 eV, in a periodic amorphous cell of about 72 metal atoms, made self-consistent at the one k-point (¼, ¼, ¼). Each run begins with a rough one in PBEsol, which in a charged cell gives a BRMIX warning, as it starts from neutral atoms. Every run is a single point at a structure that r²SCAN relaxed in our DFT code, in a cell that a learned potential had quenched. A defect's structure is a minimum from a search about one site. It needn't be the lowest there, nor its charge the stable one. The cell has one defect for about 100 O, and a uniform background cancels any charge. Its O are matched to the perfect film's by the least movement, which also names any vacant site, and a distance from the defect is from the nearest of that site and its H. r²SCAN and LAK are meta-GGAs, and HSE06 is a screened hybrid. A quadrupole coupling, as NMR sees it, is C_Q = eQV_zz/h, where V_zz is the largest principal value in size of the electric field gradient at the nucleus, with the atoms at rest and no spin. η is that tensor's asymmetry, from 0 to 1, and near 1 the sign of C_Q means little. Q is 2.85783 for ²H, −25.58 for ¹⁷O, 772 for ¹¹⁵In, 107 for ⁷¹Ga and 122 for ⁶⁷Zn, in mb (Pyykkö, Mol. Phys. 116, 1328, 2018), the last good to 8%. The cores are frozen, so their polarisation is left out. The atoms described are any H, any hydroxyl's O, the nearest metal to any H on metal and, where electrons are trapped, the nearby metal or pair of metals whose spheres gain most s electrons in r²SCAN. Beside an H, those must also match the metals that hold the electrons in our DFT code. If that leaves no O or no metal, the most changed one is added, which is that within 4 Å whose 1s level the defect moves most, up or down. In, Ga and Zn count as bonded to O within 2.65, 2.35 and 2.5 Å, and to H within 2.45, 2.2 and 2.25, and H to O within 1.3.", "film's_making": "The film is modelled by 8 cubic, periodic and stoichiometric cells of 168 atoms, with no surface and no hydrogen of their own. A learned potential cooled each from a melt, at 10 K/ps from 1,900 to 700 K, in a swollen box that it then released, which left it less dense, with wider voids. r²SCAN relaxed the cells to zero pressure, though a cube keeps a shear stress of about 1 GPa, and aged them: it put a vacancy (neutral, and +2) or a proton at each O, or a hydride beside each metal atom, relaxed, undid that and relaxed again, and kept any form that was over 0.04 eV lower with no O–O or metal–metal bond. A wider search can still find lower ones. A sputtered or ALD film isn't made so, and its structure may differ.", "known_errors": "Against PySCF's r²SCAN with all electrons in 11 small molecules, the gradients at In, Ga and Zn were on average 10 to 12% too small with the usual potentials, and 2 to 4% with semicore ones, which free the next s and p shells. With either they were about 4% too small at O, and 3% too large at H. In four cells of amorphous InGaZnO₄, semicore potentials raised In's by 10%, Ga's by 9% and Zn's by 4%. No value here is corrected for that. In five defects' cells with the usual potentials, a cutoff of 600 eV or four k-points moved an element's in r²SCAN by under 1% on average. No larger cell was tried, and no second code has repeated a film.", "lab_check": "Against seven measured couplings of Zn, Ga and O in crystalline oxides and hydroxides, r²SCAN's median miss was 20%, which misses our bar of 15%, LAK's 20% and HSE06's 18%. r²SCAN's were 20 to 26% too small at three Ga, 43% at the one Zn, and up to 17% too large at three O. With semicore potentials, which we tried afterwards, its median miss was 18%. We found none at In or H, or in a film.", "series": "Quadrupole couplings: oxygen vacancies in amorphous InGaZnO₄ of low density (5.53 g/cm³)", "cell": {"name": "cell 2, site 166", "atoms_with_no_defect": "In24 Ga24 Zn24 O96", "side_Å": 12.94, "film's_density_g/cm³": 5.53}, "charge": "0", "metals_about_the_vacant_site_in_the_perfect_film": "In3Ga", "atoms_within_4_Å_of_the_defect_or_described_below,_by_their_numbers_in_this_cell,_xyz_in_Å": "the vacant site: 0.00 0.00 0.00; In 2: -1.17 -0.72 0.98; Ga 43: -0.78 -0.23 -1.60; O 89: 1.93 1.38 0.12; In 0: 0.20 2.09 1.19; In 13: 2.54 -0.54 -0.18; O 143: -0.63 0.69 2.53; O 104: 1.46 -2.24 0.45; O 126: 0.26 0.99 -2.62; O 121: -0.58 -1.98 -2.16; O 109: -0.27 2.99 -0.64; O 145: -2.49 0.41 -1.98; Zn 65: 1.00 -2.82 -1.33; O 83: 2.26 -1.22 -2.13; O 165: -2.47 -2.26 0.20; O 119: -3.24 0.16 1.00; O 91: -0.67 -2.28 2.45; In 18: 1.56 2.71 -1.58; Ga 38: 0.95 -3.22 2.03; In 20: -3.75 -1.02 -0.89", "nuclei": [{"nucleus": "¹⁷O of atom 165", "is": "the most changed O within 4 Å", "neighbours_(and_how_many_O_each_metal_has)": "In at 2.03 Å (5 O), In at 2.09 Å (6 O), In at 2.16 Å (4 O)", "from_the_defect_Å": 3.35, "in_the_perfect_film": "In at 2.04 Å (5 O), In at 2.10 Å (5 O), In at 2.11 Å (6 O)", "moved_from_there_Å": 0.12, "in_the_perfect_film_in_r²SCAN": {"C_Q_MHz": 5.08, "η": 0.75}, "C_Q_MHz": {"r²SCAN": 5.04, "LAK": 4.64, "HSE06": -5.28}, "η": {"r²SCAN": 0.97, "LAK": 1.0, "HSE06": 1.0}}, {"nucleus": "¹¹⁵In of atom 2", "is": "a metal with a share of the trapped electrons", "neighbours": "O at 2.16, 2.16, 2.20 and 2.25 Å; nearest metal Ga at 2.65 Å", "from_the_defect_Å": 1.69, "in_the_perfect_film": "O at 2.08, 2.10, 2.11, 2.14 and 2.14 Å; nearest metal In at 3.13 Å", "moved_from_there_Å": 0.47, "s_electrons_gained_in_r²SCAN": 0.1, "in_the_perfect_film_in_r²SCAN": {"C_Q_MHz": -209, "η": 0.6}, "C_Q_MHz": {"r²SCAN": 240, "LAK": 244, "HSE06": 254}, "η": {"r²SCAN": 0.36, "LAK": 0.48, "HSE06": 0.43}}, {"nucleus": "⁷¹Ga of atom 43", "is": "a metal with a share of the trapped electrons", "neighbours": "O at 1.85, 1.87 and 1.90 Å; nearest metal In at 2.65 Å", "from_the_defect_Å": 1.79, "in_the_perfect_film": "O at 1.82, 1.84, 1.87 and 1.87 Å; nearest metal Ga at 3.10 Å", "moved_from_there_Å": 0.16, "s_electrons_gained_in_r²SCAN": 0.08, "in_the_perfect_film_in_r²SCAN": {"C_Q_MHz": -12.0, "η": 0.66}, "C_Q_MHz": {"r²SCAN": 9.5, "LAK": 10.2, "HSE06": 9.8}, "η": {"r²SCAN": 0.75, "LAK": 0.46, "HSE06": 0.75}}], "other_atoms_within_4_Å": {"columns": "the atom (and its neighbours), its distance from the defect in Å, C_Q in MHz in the perfect film in r²SCAN, the same here in r²SCAN, LAK and HSE06, and η here in r²SCAN", "rows": ["O 89 (In3, was In4) 2.38 -2.95 4.60 4.36 4.80 0.88", "In 0 (5 O, was 6 O) 2.41 -188 -201 -198 -212 0.51", "In 13 (4 O, was 5 O) 2.60 -205 184 181 -195 0.99", "O 143 (In3Zn) 2.69 2.55 -2.53 -2.33 -2.65 0.92", "O 104 (InGaZn) 2.71 5.35 4.89 4.59 5.14 0.52", "O 126 (In2Ga2) 2.81 3.57 3.21 3.06 3.29 0.81", "O 121 (InGaZn) 2.99 4.94 4.96 4.65 -5.13 1.00", "O 109 (In2Zn) 3.07 3.90 4.45 4.07 4.71 0.39", "O 145 (In2Ga) 3.21 4.58 -4.07 -3.80 4.33 0.96", "Zn 65 (4 O) 3.28 -26.2 -24.0 -24.3 -25.1 0.90", "O 83 (In2Zn2) 3.33 2.84 -2.80 -2.60 -3.00 0.86", "O 119 (In3Zn) 3.40 -1.70 -1.47 -1.34 -1.54 0.70", "O 91 (In2GaZn) 3.41 -1.98 1.51 1.43 1.53 0.91", "In 18 (6 O) 3.50 232 -205 -203 -216 0.96", "Ga 38 (5 O) 3.92 15.7 14.1 14.2 14.6 0.75", "In 20 (6 O) 3.98 -126 -154 -154 -163 0.26"]}, "run_times": ["r²SCAN ground state, with core levels and field gradients, in VASP, 2 runs (167 to 168 atoms): 736 to 1,280 s each on 16 vCPUs (AMD EPYC, Intel Xeon).", "LAK ground state, with core levels and field gradients, in VASP (167 atoms): 544 s on 16 vCPUs (Intel Xeon).", "HSE06 ground state, with core levels and field gradients, in VASP (167 atoms): 4,529 s on 16 vCPUs (AMD EPYC)."]}